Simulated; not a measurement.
{"formula": "CsMgFe2I8", "space_group": "P1", "property": "relaxed structure and formation energy", "method": {"name": "r²SCAN+U+rVV10 (U = 2.5 eV on Fe)", "program": "our DFT code", "known_error": "On oxides and halides with a U in our tests, it missed measured formation enthalpies by 0.03 eV per atom and volumes by 2% on average. Its competing phases and elements may have used any of our builds. Put on one zero, their energies agreed within 0.13 meV per atom in nine of ten, but about one magnetic run in fifty ended in another state."}, "notes": ["A learned potential took the relaxation's first steps, and DFT finished it. No distortion of lower symmetry was looked for, except any that an order of spins or orbitals brings, so the crystal may be unstable against one.", "The values with spin–orbit coupling rest on a further run, with no atom moved and the spins started along c. All the others leave it out. In our tests on six compounds, our DFT code and VASP differed by 0.01 eV per atom on average in the coupling's effect on the formation energy.", "The hull is built from a list of measured and predicted phases of these elements, in the same method. Most of those were relaxed by a learned potential and then loosely by DFT, which in a few left the potential's cell as it was.", "The energies of the metals with a U, and of O₂, F₂ and Cl₂, each have a shift that is fitted to measured formation enthalpies.", "A label such as Fe1 counts that element's sites, in the structure's order.", "The formation energy is relative to bcc Cs, hcp Mg, Fe's fitted energy and solid I₂.", "Our list of phases has no other structure of this formula, so none was compared.", "Its gap is called direct or indirect in the zone of the magnetic cell, which is twice as large as the crystal's primitive cell and folds its bands.", "In our tests on five chlorides and bromides, the gap in r²SCAN with a U was up to 1.5 eV too narrow.", "With spin–orbit coupling a gap in r²SCAN+U+rVV10 is usually too narrow, so it needn't be nearer the real one than the gap without.", "r²SCAN+U+rVV10 can choose the wrong magnetic order, or give one to a crystal that really has none.", "With a U, an order of the d orbitals can distort a crystal far more than it really does."], "caution": "Some of these results are doubtful; see the notes after them.", "values": {"formation_energy_eV_per_atom": -0.767, "energy_above_hull_meV_per_atom": 68, "band_gap_eV": 0.87, "gap_is_direct": false, "least_direct_gap_eV": 0.99, "density_g_per_cm3": 4.57, "volume_Å3_per_atom": 38.86, "magnetic_order": "antiferromagnetic", "kind_of_order_is_decided_in_this_method": true, "net_moment_μB_per_formula_unit": 0.0, "formation_energy_with_spin_orbit_eV_per_atom": -0.754, "band_gap_with_spin_orbit_eV": 0.76, "dimensions_of_bonding": 3, "is_polar": true, "nearest_neighbours_Å": {"Fe–I": 2.53, "Mg–I": 2.81, "Cs–I": 4.05}, "neighbours": {"Cs": "12 I at 4.05 to 4.25 Å [CsI₁₂ cuboctahedron]", "Mg": "6 I at 2.81 to 3.07 Å [MgI₆ octahedron, angles 85 to 95°]", "Fe1": "4 I (1 at 2.53 and 3 at 2.58 Å) [FeI₄ tetrahedron]", "Fe2": "4 I (1 at 2.60, 2 at 2.66 and 1 at 2.67 Å) [FeI₄ tetrahedron]", "I1, I2, I4, I5, I7 and I8": "1 Fe at 2.58 to 2.67 Å, 1 Mg at 2.81 to 3.07 Å and 1 Cs at 4.05 to 4.25 Å", "I3 and I6": "1 Fe at 2.53 to 2.60 Å and 3 Cs at 4.16 to 4.21 Å"}, "lowest_mixture_of_other_formulas": [{"formula": "FeI2", "space_group": "C2/m", "share_of_atoms": 0.5, "formation_energy_eV_per_atom": -0.431, "structure_is_from": "the Materials Project"}, {"formula": "CsMgI3", "space_group": "P6_3/mmc", "share_of_atoms": 0.208, "formation_energy_eV_per_atom": -1.478, "structure_is_from": "the Materials Project"}, {"formula": "CsI3", "space_group": "Pnma", "share_of_atoms": 0.167, "formation_energy_eV_per_atom": -0.954, "structure_is_from": "the Materials Project"}, {"formula": "MgI2", "space_group": "P-3m1", "share_of_atoms": 0.125, "formation_energy_eV_per_atom": -1.223, "structure_is_from": "the Materials Project"}], "energy_above_that_mixture_meV_per_atom": 68}, "structure": {"cell": {"a": 7.23, "b": 7.24, "c": 11.053, "alpha": 89.95, "beta": 71.25, "gamma": 60.18}, "sites": [["Cs", "1a", 0, 0, 0], ["Mg", "1a", 0.9851, 0.5068, 0.5292], ["Fe", "1a", 0.4894, 0.7553, 0.2675], ["Fe", "1a", 0.5023, 0.2459, 0.7549], ["I", "1a", 0.0996, 0.7789, 0.3418], ["I", "1a", 0.2112, 0.5738, 0.673], ["I", "1a", 0.3237, 0.3378, 0.0077], ["I", "1a", 0.4406, 0.1205, 0.3414], ["I", "1a", 0.5503, 0.8747, 0.6709], ["I", "1a", 0.6501, 0.6758, 0.0209], ["I", "1a", 0.782, 0.4381, 0.341], ["I", "1a", 0.9069, 0.2149, 0.6738]], "relaxed_in": "r²SCAN+U+rVV10 (U = 2.5 eV on Fe)", "before_relaxation": {"source": "a calculated one from the Alexandria database", "space_group": "R-3", "cell": {"a": 7.356, "c": 32.302}, "sites": [["Cs", "3a", 0, 0, 0], ["Mg", "3b", 0, 0, 0.5], ["Fe", "6c", 0, 0, 0.2448], ["I", "6c", 0, 0, 0.324], ["I", "18f", 0.0009, 0.3263, 0.5539]]}}, "notes_on_the_results": {"notes": ["The crystal's relaxation began in space group R-3 with 12 atoms in the primitive cell, and didn't keep that symmetry.", "Through its 6 I, Mg shares corners with 6 Fe. Through its 4 I, each Fe shares corners with 3 Mg. That count leaves out Cs.", "Occupations of the d shells' natural orbitals, out of 1 for each spin, with U = 2.5 eV on Fe: Fe1, majority 1.00 × 5 and minority 0.33, 0.31, 0.30, 0.11 × 2; Fe2, majority 1.00 × 5 and minority 0.99, 0.13, 0.11, 0.07, 0.05.", "The electrons with a U may settle in several states, and this is the lowest that a search found in this cell. The orbitals with a U have less symmetry than the starting structure, and the atoms were free to follow.", "Its band edges weren't searched for again with spin–orbit coupling, so its gap with that may be too wide."]}, "run_times": {"relaxation_and_ground_state": ["The learned potential PET-OMat, first guess at the structure, which DFT may not use (12 atoms): 11 s on 4 vCPUs (AMD EPYC).", "Our DFT code, r²SCAN+U+rVV10 single point (12 atoms, 25 k-points, spin-polarised): 2.1 min on 4 vCPUs (Intel Xeon).", "Our DFT code, r²SCAN+U+rVV10 single point (12 atoms, 25 k-points, spin-polarised): 8.0 min on 16 vCPUs (Intel Xeon).", "Our DFT code, r²SCAN+U+rVV10 search for the lowest filling of the orbitals, 2 runs (12 atoms, spin-polarised, light settings): 17 min (2×2×2 k-mesh) and 21 min (8 k-points) on 4 vCPUs.", "Our DFT code, r²SCAN+U+rVV10 search for the lowest filling of the orbitals (24 atoms, 4 k-points, spin-polarised, light settings): 71 s on 16 vCPUs (Intel Xeon).", "Our DFT code, r²SCAN+U+rVV10 single point, with its SCF unconverged (12 atoms, 25 k-points, spin-polarised): 23 min on 4 vCPUs (Intel Xeon).", "Our DFT code, r²SCAN+U+rVV10 single point, 2 runs (12 atoms, 25 k-points, spin-polarised): 89 s to 2.5 min each on 4 vCPUs.", "Our DFT code, r²SCAN+U+rVV10 single point, 26 runs: from 10 s (24 atoms, 8 k-points, spin-polarised, light settings) to 79 s (12 atoms, 96 k-points, spin-polarised) on 16 vCPUs, summing to 16 min.", "Our DFT code, r²SCAN+U+rVV10 relaxation, 7 runs (spin-polarised): from 49 s (12 atoms, 90 k-points, 2 steps) to 3.0 min (24 atoms, 45 k-points, 4 steps) on 16 vCPUs, summing to 13 min.", "Our DFT code, r²SCAN+U+rVV10 single point with band energies, 3 runs (24 atoms, spin-polarised): from 78 s (18 k-points, bands at 11 k-points) to 6.7 min (45 k-points, bands at 94 k-points) on 16 vCPUs (Intel Xeon), summing to 10 min.", "Our DFT code, r²SCAN+U+rVV10+SOC single point with band energies (24 atoms, 18 k-points, bands at 11 k-points): 3.6 min on 16 vCPUs (Intel Xeon).", "Together these used 19 vCPU-hours."]}}